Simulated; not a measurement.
{"title": "On α-AlF₃(01-12) at its fivefold site, one Al atom takes 2 CH₃ in exchange for the surface's halide", "sort": "ligand exchange", "process": "A model of a step in thermal atomic layer etching. Materials and reagents are varied systematically, so this pair needn't be a known or workable etch.", "surface": "α-AlF₃(01-12) at its fivefold site. The reacting atom is one of the top Al atoms, chosen for its low coordination. It starts with 5 F as neighbours, of which no F is terminal.", "notation": "Each energy is that of its equation's right side less the left, so it's negative where energy is released. What isn't in square brackets is a gas.", "series": [{"series": "On fluorides and fluorinated surfaces, a metal atom takes 2 CH₃ in exchange for the surface's halide", "what_changes": "the surface", "here": "α-AlF₃(01-12) at its fivefold site"}, {"series": "On surfaces of AlF₃, a metal atom takes 2 CH₃ in exchange for the surface's halide", "what_changes": "the face or the site", "here": "α-AlF₃(01-12) at its fivefold site"}, {"series": "On the fivefold site of the (01-12) face of a trifluoride of corner-sharing octahedra, a metal atom takes 2 CH₃ in exchange for the surface's halide", "what_changes": "the compound", "here": "AlF₃"}, {"series": "On α-AlF₃(01-12) at its fivefold site, one Al atom takes 2 of an anionic ligand in exchange for the surface's halide", "what_changes": "the ligand", "here": "CH₃"}, {"series": "On α-AlF₃(01-12) at its fivefold site, one Al atom takes one CH₃ after another", "what_changes": "their number", "here": 2}], "method": {"slab": "The slab was cut from the crystal, at r²SCAN+rVV10's lattice, as a stoichiometric and nonpolar one whose ending the learned potential PET-MAD chose. Both its sides were relaxed in r²SCAN+rVV10 before its lowest atoms were held. For this record DFT relaxed all but the 56 held atoms of the slab's 192 (Al₄₈F₁₄₄), in a periodic cell of 13.87 by 13.87 Å at 88° (1.92 nm²) that is 30 Å high.", "dft": "Plane-wave PAW DFT in our DFT code, with a cutoff of 570 eV (around which the plane waves fade out), the Γ point alone, Gaussian smearing of 0.02 eV and a dipole correction. Each gas is one molecule in a box, at the same cutoff. Structures were converged on r²SCAN+rVV10's own forces, to 0.03 eV/Å unless a doubt says otherwise, by our optimiser, in which a learned potential only chooses the next point. Each energy is then a single point with a search for lower electronic states, magnetic ones included. The values in HSE06-D3(BJ), rev-vdW-DF2, RPBE and ωB97M-V are such single points on r²SCAN+rVV10's structures, and not those methods' own minima or saddles. RPBE has no dispersion term, so can put a state that dispersion binds, as it does a large adsorbed molecule, far too high.", "search": "Each changed surface was searched with the potential PET-MAD-S 1.6, learned from r²SCAN without spin, with D3(BJ) added, in 144 to 576 relaxations from random starts, short hot dynamics, ligands placed anew and hops of anions. Only forms in which every ligand is whole and bonded to the reacting atom, and no other metal atom has moved by over 1.6 Å, were counted. Those counts include a deeper search, from new starts and with more moves of anions, for the surface with 2 CH₃ on its Al atom and 2 F fewer and the surface without its Al atom and 3 F. The vacancy was also searched without the limit on moves. More starts were then made from these states' forms and their relatives' (with other ligands, or more or fewer, on this slab or a like one), and most were first relaxed and ranked with a second learned potential. Such a start led DFT to the given form of [the surface without its Al atom and 3 F, with its other metal atoms free to change sites]. This record's counts and times leave out that ranking, and the starts that weren't kept. Molecules' shapes and spins were searched with the learned potential OrbMol-v2. DFT relaxed the lowest one or few of each, and its own lowest is given. A lower form may exist.", "crystal": "The bulk crystal is AlF₃ in the space group R-3c, relaxed in r²SCAN+rVV10, with a 5×5×5 mesh of k-points."}, "known_errors": ["This sort missed our check against the temperatures at which chlorosilanes and TiCl₄ begin to etch fluoride powders, which tests only an order. Over 17 cases, the energy of an atom's whole removal from one flat face in r²SCAN+rVV10 put 28 of 38 like pairs (74%) in the measured order, where the mark was 75% and chance gives 50%. Those cases rest on seven slabs, and no other ligand or sort of surface was tested.", "A search with twice the effort and another seed led DFT to a form of one of the changed surfaces over 0.1 eV lower in 11 of 46 repeated cases (by up to 1.33 eV). Those repeats were made without any deeper search. On halides, slabs with 1.5 to 2.1 times the atoms changed 12 cases' energies by 0.076 eV on average (2.1% of their mean size), and by at most 0.22. VASP, on the same structures and where it found the same total moments, changed 26 cases' energies by 0.035 eV on average (1.3% of their mean size), and by at most 0.18. A finer k-mesh changed 24 cases' energies by 0.007 eV on average (0.2% of their mean size), and by at most 0.08.", "With two or more ligands on the atom, one search alone can miss a far lower form. ", "Molecules and crystals passed our check of the changes between like cases, against measured or tabulated enthalpies, which include the vibrations that these energies lack. r²SCAN+rVV10's mean errors, with their shares of the enthalpies' mean size, were 0.17 eV (5%) for 19 sublimations of halides, 0.10 eV (9%) for 13 gaseous dimers and adducts, 0.31 eV (33%) for 9 gas reactions that each exchange two to four F for Cl (half of it from InF₃ alone) and 0.33 eV (35%) for 4 reactions that form gaseous acetylacetonates. In the first two groups its values mostly lie above the enthalpies. On r²SCAN+rVV10's structures the four shares were 4, 8, 50 and 52% in HSE06-D3(BJ); 11, 10, 39 and 46% in rev-vdW-DF2; 43, 42, 41 and 53% in RPBE; 4, 5, 35 and 24% in ωB97M-V.", "Energies are electronic ones, extrapolated to no smearing, with no zero-point, thermal or entropy terms and no spin–orbit coupling. They hold for this slab and coverage, and the slab's size wasn't varied for this case.", "These are differences between minima. No barrier was calculated, nor any decomposition of the ligands, and each gas is the one written molecule, though some would condense or form larger ones."], "values": [{"quantity": "energy to take up the last ligand from its acid", "definition": "[the surface with 1 CH₃ on its Al atom and 1 F fewer] + CH₄ → [the surface with 2 CH₃ on its Al atom and 2 F fewer] + HF", "eV": {"r²SCAN+rVV10": 3.27, "HSE06-D3(BJ)": 3.01, "rev-vdW-DF2": 3.02, "RPBE": 2.93, "ωB97M-V": 3.15}, "agreement": "The 4 methods with dispersion agree on the sign, and span 0.26 eV, or 8% of r²SCAN+rVV10's value. RPBE, without dispersion, has the same sign as r²SCAN+rVV10."}, {"quantity": "energy for the atom to leave with its ligands", "definition": "[the surface with 2 CH₃ on its Al atom and 2 F fewer] → [the surface without its Al atom and 3 F] + AlF(CH₃)₂", "eV": {"r²SCAN+rVV10": 3.33, "HSE06-D3(BJ)": 3.0, "rev-vdW-DF2": 2.63, "RPBE": 1.02, "ωB97M-V": 3.19}, "agreement": "The 4 methods with dispersion agree on the sign, and span 0.70 eV, or 21% of r²SCAN+rVV10's value. RPBE, without dispersion, has the same sign as r²SCAN+rVV10."}, {"quantity": "energy for the atom to leave as its plain halide", "definition": "[the starting surface] → [the surface without its Al atom and 3 F] + AlF₃", "eV": {"r²SCAN+rVV10": 5.7, "HSE06-D3(BJ)": 5.23, "rev-vdW-DF2": 4.76, "RPBE": 3.24, "ωB97M-V": 5.46}, "agreement": "The 4 methods with dispersion agree on the sign, and span 0.94 eV, or 16% of r²SCAN+rVV10's value. RPBE, without dispersion, has the same sign as r²SCAN+rVV10."}, {"quantity": "energy of the whole removal from this site", "definition": "[the starting surface] + 2 CH₄ → [the surface without its Al atom and 3 F] + AlF(CH₃)₂ + 2 HF", "eV": {"r²SCAN+rVV10": 9.5, "HSE06-D3(BJ)": 8.77, "rev-vdW-DF2": 8.39, "RPBE": 6.78, "ωB97M-V": 9.13}, "agreement": "The 4 methods with dispersion agree on the sign, and span 1.11 eV, or 12% of r²SCAN+rVV10's value. RPBE, without dispersion, has the same sign as r²SCAN+rVV10."}, {"quantity": "energy of the vacancy's healing", "definition": "[the surface without its Al atom and 3 F] → [the surface without its Al atom and 3 F, with its other metal atoms free to change sites]", "eV": {"r²SCAN+rVV10": -0.71, "HSE06-D3(BJ)": -0.54, "rev-vdW-DF2": -0.72, "RPBE": -0.78, "ωB97M-V": -0.74}, "agreement": "The 4 methods with dispersion agree on the sign, and span 0.20 eV, or 28% of r²SCAN+rVV10's value. RPBE, without dispersion, has the same sign as r²SCAN+rVV10."}, {"quantity": "energy of the whole removal from the bulk crystal", "definition": "[one Al atom's share of the bulk crystal] + 2 CH₄ → AlF(CH₃)₂ + 2 HF", "eV": {"r²SCAN+rVV10": 7.23, "HSE06-D3(BJ)": 6.67, "rev-vdW-DF2": 6.46, "RPBE": 5.36, "ωB97M-V": 6.92}, "agreement": "The 4 methods with dispersion agree on the sign, and span 0.77 eV, or 11% of r²SCAN+rVV10's value. RPBE, without dispersion, has the same sign as r²SCAN+rVV10."}, {"quantity": "dimerisation energy of the product", "definition": "2 AlF(CH₃)₂ → (AlF(CH₃)₂)₂", "eV": {"r²SCAN+rVV10": -2.06, "HSE06-D3(BJ)": -1.92, "rev-vdW-DF2": -1.77, "RPBE": -1.4, "ωB97M-V": -1.95}, "agreement": "The 4 methods with dispersion agree on the sign, and span 0.29 eV, or 14% of r²SCAN+rVV10's value. RPBE, without dispersion, has the same sign as r²SCAN+rVV10."}, {"quantity": "energy to take up the last ligand from another reagent", "definition": "[the surface with 1 CH₃ on its Al atom and 1 F fewer] + Al(CH₃)₃ → [the surface with 2 CH₃ on its Al atom and 2 F fewer] + AlF(CH₃)₂", "eV": {"r²SCAN+rVV10": 1.1, "HSE06-D3(BJ)": 0.97, "rev-vdW-DF2": 0.92, "RPBE": 0.87, "ωB97M-V": 1.03}, "agreement": "The 4 methods with dispersion agree on the sign, and span 0.18 eV, or 16% of r²SCAN+rVV10's value. RPBE, without dispersion, has the same sign as r²SCAN+rVV10."}, {"quantity": "energy of the whole removal from this site by that reagent", "definition": "[the starting surface] + 2 Al(CH₃)₃ → [the surface without its Al atom and 3 F] + 3 AlF(CH₃)₂", "eV": {"r²SCAN+rVV10": 5.16, "HSE06-D3(BJ)": 4.69, "rev-vdW-DF2": 4.18, "RPBE": 2.66, "ωB97M-V": 4.9}, "agreement": "The 4 methods with dispersion agree on the sign, and span 0.98 eV, or 19% of r²SCAN+rVV10's value. RPBE, without dispersion, has the same sign as r²SCAN+rVV10."}], "notes": ["In the search for the surface with 1 CH₃ on its Al atom and 1 F fewer, the learned potential met a form 0.65 eV below its own lowest, in which a ligand was no longer bonded to the reacting atom, and which DFT didn't calculate. That form was passed over, so the state may be metastable.", "In the search for the surface with 2 CH₃ on its Al atom and 2 F fewer, the learned potential met a form 2.11 eV below its own lowest, in which a ligand broke up or bonded to another atom than a metal's, and which DFT didn't calculate. That potential is unreliable where electrons pass to such a metal: it put a hydride on ZrF₄ 2.2 eV lower with its H moved to an F, which in r²SCAN+rVV10 is 2.7 eV higher.", "With 2 CH₃, a form with a ligand on a neighbouring atom may lie lower.", "With 2 CH₃, a ligand is mainly bonded to a neighbouring Al atom.", "The energies of leaving and removal are to the vacancy at the atom's own site. Adding the energy of healing gives them once its neighbours have moved."], "states": {"about": "All of these are r²SCAN+rVV10's, unless a key names another method. An atom's number is its place in the cell, and a bonded neighbour is any atom within about 1.3 times the sum of the covalent radii. A slab's gap and edges are those of the whole thin slab at its k-points, surface states and underside included, so they aren't the material's own. Where a molecule has no bound empty level, its LUMO is a state of its box. The dipole is the whole cell's, and is positive where its positive end is on top. Numbers differ from state to state. Positions are those of the reacting atom, its ligands and their bonded neighbours, or of the atoms around a vacancy, with the vacuum along +z.", "each": [{"state": "the starting surface", "formula": "Al₄₈F₁₄₄", "bonded_neighbours_Å": {"Al16": "F102 1.73, F103 1.75, F101 1.76, F100 1.76, F104 1.76"}, "bonds_that_tie_it_to_the_surface_Å": {"Al16": [1.73, 1.75, 1.76, 1.76, 1.76]}, "bader_charges_e": {"Al16": 2.66}, "gap_eV": {"r²SCAN+rVV10": 6.76, "HSE06-D3(BJ)": 8.2}, "band_edges_from_the_vacuum_eV": {"r²SCAN+rVV10": {"highest_filled": -10.18, "lowest_empty": -3.42}, "HSE06-D3(BJ)": {"highest_filled": -11.37, "lowest_empty": -3.17}}, "dipole_e_Å": 0.0, "positions_Å": "Al16 10.92 3.88 14.53; F100 12.66 4.09 14.42; F101 10.80 5.52 15.13; F102 10.51 4.20 12.88; F103 9.29 3.56 15.10; F104 11.20 2.14 14.41"}, {"state": "the surface with 1 CH₃ on its Al atom and 1 F fewer", "formula": "Al₄₈CH₃F₁₄₃", "other_starts_relaxed_by_dft_lie_higher_by_eV": [0.13, 0.19, 0.48], "bonded_neighbours_Å": {"Al16": "F101 1.81, F103 1.82, F100 1.84, F104 1.96, F102 1.96, C192 1.96"}, "bonds_that_tie_it_to_the_surface_Å": {"Al16": [1.81, 1.82, 1.84, 1.96, 1.96]}, "ligands'_bonds_to_metal_atoms_Å": ["CH₃: C192–Al16 1.96"], "rise_from_its_starting_place_Å": 0.4, "bader_charges_e": {"Al16": 2.59, "C192": -0.7, "sum over the ligands": -0.75}, "gap_eV": {"r²SCAN+rVV10": 4.08, "HSE06-D3(BJ)": 5.0}, "dipole_e_Å": 0.28}, {"state": "the surface with 2 CH₃ on its Al atom and 2 F fewer", "formula": "Al₄₈C₂H₆F₁₄₂", "other_starts_relaxed_by_dft_lie_higher_by_eV": [0.29, 0.43, 0.44], "bonded_neighbours_Å": {"Al16": "F100 1.75, F102 1.81, F99 1.83, C195 1.92, C191 2.45, H192 2.01"}, "bonds_that_tie_it_to_the_surface_Å": {"Al16": [1.75, 1.81, 1.83]}, "ligands'_bonds_to_metal_atoms_Å": ["CH₃: C191–Al16 2.45, C191–Al18 1.92", "CH₃: C195–Al16 1.92"], "rise_from_its_starting_place_Å": 1.19, "bader_charges_e": {"Al16": 2.54, "C191": -0.76, "C195": -0.77, "sum over the ligands": -1.46}, "gap_eV": {"r²SCAN+rVV10": 4.95, "HSE06-D3(BJ)": 5.89}, "band_edges_from_the_vacuum_eV": {"r²SCAN+rVV10": {"highest_filled": -7.89, "lowest_empty": -2.94}, "HSE06-D3(BJ)": {"highest_filled": -8.57, "lowest_empty": -2.68}}, "dipole_e_Å": 0.66, "positions_Å": "Al16 10.98 4.17 15.72; Al18 10.92 0.13 14.85; F99 12.55 4.04 14.80; F100 10.66 5.77 15.09; F102 9.35 3.66 15.12; C191 11.10 1.73 15.90; H192 11.24 2.32 14.99; H193 11.98 1.78 16.53; H194 10.19 1.99 16.43; C195 11.14 4.46 17.61; H196 12.16 4.77 17.86; H197 10.48 5.28 17.92; H198 10.90 3.60 18.24"}, {"state": "CH₄", "formula": "CH₄", "bonded_neighbours_Å": {"H1": "C2 1.09"}, "bader_charges_e": {"H1": -0.01, "C2": 0.02}}, {"state": "HF", "formula": "HF", "bonded_neighbours_Å": {"H1": "F2 0.92"}, "bader_charges_e": {"H1": 0.72, "F2": -0.72}}, {"state": "the surface without its Al atom and 3 F", "formula": "Al₄₇F₁₄₁", "other_starts_relaxed_by_dft_lie_higher_by_eV": [0.11, 0.18, 0.31], "bonded_neighbours_Å": {"F100": "Al14 1.70", "F101": "Al17 1.64", "Al35": "F176 1.64, F146 1.74, F91 1.78, F103 1.85, F141 1.87", "Al15": "F174 1.64, F98 1.77, F97 1.80, F99 1.82, F137 1.84", "Al17": "F101 1.64, F60 1.76, F114 1.81, F64 1.83, F102 1.83", "Al44": "F179 1.64, F171 1.72, F166 1.77, F167 1.85, F172 1.88", "F99": "Al43 1.78, Al15 1.82", "Al43": "F170 1.73, F168 1.75, F172 1.76, F169 1.77, F99 1.78"}, "gap_eV": {"r²SCAN+rVV10": 6.02, "HSE06-D3(BJ)": 7.42}, "dipole_e_Å": 0.46, "positions_Å": "Al15 11.12 7.30 14.75; Al17 10.87 0.34 14.80; Al35 7.53 3.87 14.70; Al43 14.56 7.33 14.50; Al44 14.53 3.80 14.86; F99 12.89 7.02 15.03; F100 10.51 4.28 12.85; F101 11.01 1.89 15.33"}, {"state": "AlF(CH₃)₂", "formula": "AlC₂H₆F", "bonded_neighbours_Å": {"Al1": "F2 1.66, C3 1.94, C7 1.94"}, "bader_charges_e": {"Al1": 2.41, "F2": -0.89, "C3": -0.77, "C7": -0.77}, "homo_lumo_gap_eV": {"r²SCAN+rVV10": 6.17, "HSE06-D3(BJ)": 6.69}, "positions_Å": "Al1 7.69 8.37 7.83; F2 7.63 8.14 6.19; C3 7.20 6.86 8.94; H4 6.62 7.17 9.82; H5 6.61 6.12 8.40; H6 8.09 6.36 9.32; C7 8.29 10.10 8.44; H8 7.84 10.39 9.40; H9 9.38 10.09 8.60; H10 8.09 10.89 7.72"}, {"state": "AlF₃", "formula": "AlF₃", "bonded_neighbours_Å": {"Al1": "F4 1.63, F3 1.63, F2 1.63"}, "bader_charges_e": {"Al1": 2.6, "F4": -0.87}}, {"state": "the surface without its Al atom and 3 F, with its other metal atoms free to change sites", "formula": "Al₄₇F₁₄₁", "other_starts_relaxed_by_dft_lie_higher_by_eV": [0.34, 0.46, 0.76, 0.89], "bonded_neighbours_Å": {"Al44": "F101 1.77, F100 1.78, F99 1.81, F91 1.90, F102 1.93, F142 1.97", "F102": "Al17 1.89, Al44 1.93", "F99": "Al44 1.81, Al15 1.90", "F100": "Al44 1.78, Al14 1.80", "F101": "Al44 1.77, Al35 1.84", "Al35": "F177 1.63, F175 1.81, F104 1.82, F178 1.83, F101 1.84", "Al16": "F136 1.76, F149 1.78, F105 1.80, F178 1.82, F104 1.82, F103 1.83", "Al33": "F171 1.63, F148 1.77, F147 1.80, F172 1.81, F166 1.89"}, "gap_eV": {"r²SCAN+rVV10": 6.68, "HSE06-D3(BJ)": 8.1}, "dipole_e_Å": 0.27}, {"state": "(AlF(CH₃)₂)₂", "formula": "Al₂C₄H₁₂F₂", "bonded_neighbours_Å": {"Al1": "F2 1.83, F12 1.83, C7 1.94, C3 1.94", "Al11": "F12 1.83, F2 1.83, C17 1.94, C13 1.94"}, "bader_charges_e": {"Al1": 2.46, "Al11": 2.46, "F12": -0.92, "C17": -0.75}}, {"state": "Al(CH₃)₃", "formula": "AlC₃H₉", "bonded_neighbours_Å": {"Al1": "C2 1.95, C10 1.95, C6 1.95"}, "bader_charges_e": {"Al1": 2.35, "C10": -0.75}}]}, "run_times": ["r²SCAN+rVV10 relaxation in our DFT code, with the learned potential PET-MAD choosing the steps, 18 runs (188 to 198 atoms): 57 to 489 s each on 16 vCPUs (AMD EPYC, AMD EPYC 9755, Intel Xeon 6975P-C).", "r²SCAN+rVV10 single point in our DFT code, with a search for lower electronic states, 18 runs (188 to 198 atoms): 75 to 232 s each on 16 vCPUs (AMD EPYC, AMD EPYC 9755, Intel Xeon 6975P-C).", "search for low forms with the learned potential PET-MAD and D3(BJ), 5 runs (188 to 198 atoms): 1,954 to 7,490 s each on 16 vCPUs (AMD EPYC, Intel Xeon).", "search for low forms with the learned potential PET-MAD and D3(BJ), 3 runs (188 to 192 atoms): 2,976 to 3,801 s each on 32 vCPUs (AMD EPYC).", "rev-vdW-DF2 single point in our DFT code, with a search for lower electronic states, 5 runs (188 to 198 atoms): 57 to 162 s each on 16 vCPUs (AMD EPYC, AMD EPYC 9755, Intel Xeon).", "RPBE single point in our DFT code, with a search for lower electronic states, 5 runs (188 to 198 atoms): 40 to 109 s each on 16 vCPUs (AMD EPYC, AMD EPYC 9755).", "HSE06-D3(BJ) single point in our DFT code, with a search for lower electronic states, 4 runs (188 to 198 atoms): 16 to 24 s each on one H200.", "ωB97M-V single point in our DFT code, with a search for lower electronic states, 4 runs (188 to 198 atoms): 45 to 52 s each on one H200.", "search for a molecule's low forms with the learned potential OrbMol-v2, 6 runs (2 to 19 atoms): 12 to 127 s each on 8 vCPUs (AMD EPYC).", "r²SCAN+rVV10 relaxation of a molecule in our DFT code, with the learned potential OrbMol-v2 choosing the steps, 6 runs (2 to 20 atoms): 12 to 58 s each on 16 vCPUs (AMD EPYC, Intel Xeon).", "r²SCAN+rVV10 single point of a molecule in our DFT code, with a search for lower electronic states, 5 runs (2 to 13 atoms): 29 to 50 s each on 8 vCPUs (AMD EPYC).", "rev-vdW-DF2 single point of a molecule in our DFT code, with a search for lower electronic states, 6 runs (2 to 20 atoms): 18 to 57 s each on 8 vCPUs (AMD EPYC).", "RPBE single point of a molecule in our DFT code, with a search for lower electronic states, 6 runs (2 to 20 atoms): 9 to 34 s each on 8 vCPUs (AMD EPYC).", "HSE06-D3(BJ) single point of a molecule in our DFT code, with a search for lower electronic states, 5 runs (2 to 13 atoms): 19 to 41 s each on 8 vCPUs (AMD EPYC).", "ωB97M-V single point of a molecule in our DFT code, with a search for lower electronic states, 3 runs (2 to 5 atoms): 63 to 72 s each on 8 vCPUs (AMD EPYC).", "a run of our DFT code that needed more memory, 3 runs (10 to 20 atoms): 31 to 67 s each on 8 vCPUs (AMD EPYC).", "ωB97M-V single point of a molecule in our DFT code, with a search for lower electronic states, 2 runs (10 to 13 atoms): 19 s each on one H200.", "HSE06-D3(BJ) single point in our DFT code, with a search for lower electronic states (188 atoms): 29 s on one H100.", "ωB97M-V single point in our DFT code, with a search for lower electronic states (188 atoms): 46 s on one H100.", "r²SCAN+rVV10 single point of a molecule in our DFT code, with a search for lower electronic states (20 atoms): 70 s on 16 vCPUs (Intel Xeon).", "HSE06-D3(BJ) single point of a molecule in our DFT code, with a search for lower electronic states (20 atoms): 10 s on one H100.", "ωB97M-V single point of a molecule in our DFT code, with a search for lower electronic states (20 atoms): 19 s on one H100.", "r²SCAN+rVV10 single point of the bulk crystal in our DFT code, with a search for lower electronic states (8 atoms): 4 s on 16 vCPUs (AMD EPYC).", "rev-vdW-DF2 single point of the bulk crystal in our DFT code, with a search for lower electronic states (8 atoms): 4 s on 16 vCPUs (AMD EPYC).", "RPBE single point of the bulk crystal in our DFT code, with a search for lower electronic states (8 atoms): 3 s on 16 vCPUs (AMD EPYC).", "HSE06-D3(BJ) single point of the bulk crystal in our DFT code, with a search for lower electronic states (8 atoms): 42 s on 16 vCPUs (AMD EPYC).", "ωB97M-V single point of the bulk crystal in our DFT code, with a search for lower electronic states (8 atoms): 23 s on one H200."]}